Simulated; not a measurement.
{"formula": "TiNiSn", "space_group": "F-43m", "property": "the formation energy and the cohesive energy", "method": {"name": "the RPA on formation and cohesion, starting from the crystal as relaxed in r²SCAN", "program": "VASP 6.6.1", "as_run": ["VASP calculated the energy by the RPA, with exact exchange, on r²SCAN's orbitals, for the structure that r²SCAN relaxed, and moved no atom."], "by_quantity": ["formation energy: RPA; from hcp Ti and white Sn", "cohesive energy: RPA"], "in_general": "Exact exchange plus correlation in the random-phase approximation (RPA), on r²SCAN's orbitals, for the relaxed crystal, its elements and most free atoms, without vibrations. It takes metals and magnets. In our tests it missed 41 measured formation enthalpies by 0.05 eV per atom on average, and r²SCAN by 0.07. Twelve light insulators' cohesive energies were 0.1 to 0.4 eV per atom below the measurements in Goldzak et al. (2022). VASP gives the exchange and correlation energies. In a second check, our DFT code repeats them for the crystal and most elements, but no free atom. Our own scripts combine and extrapolate runs with several cutoffs, k-meshes, boxes and frozen cores.", "caveats": ["The error is judged from the changes with the k-mesh and from tests against a second program. The cohesive energy's error also has an allowance for the free atoms, which is largest, and partly a guess, for an open d shell. Both errors leave out the RPA's own error.", "The RPA's orbitals, r²SCAN's and not PBEsol's, were chosen here partly because they matched measured energies and volumes slightly better, in tests that may have included this crystal."]}, "notes": ["VASP calculated the energy by the RPA, with exact exchange, on r²SCAN's orbitals, for the structure that r²SCAN relaxed, and moved no atom.", "The error is judged from the changes with the k-mesh and from tests against a second program. The cohesive energy's error also has an allowance for the free atoms, which is largest, and partly a guess, for an open d shell. Both errors leave out the RPA's own error. Between two forms of one formula the elements cancel, which usually leaves an error of 0.01 to 0.025 eV per atom. The calculations went as far as 216 k-points for TiNiSn."], "structure": {"cell": {"a": 5.905}, "sites": [["Ti", "4a", 0, 0, 0], ["Ni", "4c", 0.25, 0.25, 0.25], ["Sn", "4b", 0.5, 0.5, 0.5]], "relaxed_in": "r²SCAN", "starting_structure": "a calculated one from the Materials Project"}, "values": {"formation_energy_by_the_RPA_in_eV_per_atom": "-0.59 (from hcp Ti and white Sn)", "cohesive_energy_by_the_RPA_in_eV_per_atom": 4.64}, "notes_on_the_results": {"notes": ["Formation energy by the RPA: −0.59 ± 0.04 eV per atom, from hcp Ti (space group P6_3/mmc), ferromagnetic fcc Ni (space group Fm-3m) and white Sn (space group I4_1/amd), whose energies were found beforehand. r²SCAN makes the moments of metallic Ni too large, so the magnetic part of its energy is the RPA's on PBEsol's orbitals, which in VASP changes the metal's energy by only 0.001 eV for each Ni atom. Solid Ti, Ni and Sn are as r²SCAN+rVV10 relaxed them.", "r²SCAN itself gives a formation energy of −0.581 eV per atom, from ω-Ti (space group P6/mmm, lower in r²SCAN than its usual form) and grey Sn (space group Fd-3m). From the RPA's forms of the elements it would give about −0.63.", "Cohesive energy by the RPA: 4.64 ± 0.29 eV per atom, from free atoms, without zero-point motion. For comparison, it gives 4.6 ± 0.6 for hcp Ti, 4.3 ± 0.6 for ferromagnetic fcc Ni and 3.28 for white Sn, in eV per atom.", "r²SCAN itself gives a cohesive energy of 4.78 eV per atom. On the same structure as the RPA, exact exchange alone gives −1.0 eV per atom, so that without correlation the crystal wouldn't be bound. All of these leave out spin–orbit coupling, which lowers a free atom of Sn, whose shell is open. That alone would make a measured cohesive energy lower, by up to about 0.14 eV per atom."], "on_the_method": {"uncertainty_of_the_calculation": {"formation energy": "0.04 eV per atom", "cohesive energy": "0.29 eV per atom"}}}, "run_times": {"this_calculation": ["Choice of k-meshes: 1 s on 4 vCPUs (AMD EPYC).", "VASP, r²SCAN ground state (3 atoms, 18×18×18 k-mesh): 2.0 min on 16 vCPUs (AMD EPYC).", "VASP, RPA@r²SCAN total energy with its ground state (3 atoms, 3×3×3 k-mesh, 460 eV cutoff, all bands, 307 eV response cutoff): 4.8 min on 16 vCPUs (Intel Xeon).", "VASP, EXX@r²SCAN energy with its ground state, 2 runs (3 atoms, 3×3×3 k-mesh): 33 to 38 s each on 16 vCPUs (AMD EPYC).", "VASP, RPA@r²SCAN total energy at reduced cutoffs with its ground state, 2 runs (3 atoms, 380 eV cutoff, bands to 210 eV, 143 eV response cutoff): 57 s (3×3×3 k-mesh) and 2.6 min (4×4×4 k-mesh) on 16 vCPUs.", "VASP, RPA@r²SCAN total energy at reduced cutoffs with its ground state (3 atoms, 6×6×6 k-mesh, 380 eV cutoff, bands to 210 eV, 143 eV response cutoff): 6.8 min on 32 vCPUs (Intel Xeon).", "Together these used 6.7 vCPU-hours."]}}